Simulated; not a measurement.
{"formula": "Pt2Si", "space_group": "I4/mmm", "property": "plasma frequency and Fermi velocity", "method": {"name": "r²SCAN", "program": "The DFT code and BoltzTraP2 26.3.1", "known_error": "In our tests on 28 metals, its plasma frequencies missed the measured ones by 13% in the median and were mostly too high, most of all in the magnets Fe and FeSn, at 1.7 and 2.6 times the measured."}, "notes": ["BoltzTraP2 interpolated the bands from 405 irreducible k-points. The sums over the Fermi surface are at 300 K, without spin–orbit coupling. The plasma frequency is Drude's, unscreened. All electrons are taken to have one mean free path λ, which isn't calculated. Correlations that make electrons heavier are left out."], "structure": {"cell": {"a": 3.945, "c": 5.952}, "sites": [["Pt", "4d", 0, 0.5, 0.25], ["Si", "2a", 0, 0, 0]], "relaxed_in": "r²SCAN", "starting_structure": "a measured one from the Crystallography Open Database"}, "values": {"plasma_frequency_eV": 7.36, "rms_fermi_velocity_1e5_m_per_s": 11.6, "resistivity_times_mean_free_path_1e-16_ohm_m2": 10.9, "lowest_plasma_frequency_eV": 6.21, "highest_plasma_frequency_eV": 9.22, "resistivity_times_mean_free_path_along_best_axis_1e-16_ohm_m2": 6.42, "resistivity_times_mean_free_path_along_worst_axis_1e-16_ohm_m2": 16.9}, "ground_state": {"method": "r²SCAN", "program": "dft", "energy_above_hull_meV_per_atom": 0, "magnetic_order": "none"}, "notes_on_the_results": {"notes": ["The plasma frequency is 6.21 eV in the ab plane and 9.22 along c, with a root mean square of 7.36.", "The resistivity times λ is 16.9 × 10⁻¹⁶ Ω m² in the ab plane and 6.42 along c, with a harmonic mean of 10.9."]}, "run_times": {"this_property": ["r²SCAN single point with band energies, 3 runs (3 atoms, 10×10×10 k-mesh): from 3 s (bands at 163 k-points) to 4 s (bands at 405 k-points) on 4 vCPUs (AMD EPYC), summing to 10 s.", "BoltzTraP2, band interpolation and Boltzmann transport, 2 runs (3 atoms, 4 bands): 7 s (163 irreducible k-points) and 10 s (405 irreducible k-points) on 4 vCPUs (AMD EPYC).", "Together these used 1.8 vCPU-minutes."]}}